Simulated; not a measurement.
{"formula": "AgZnPS4", "space_group": "Pna2_1", "property": "effective masses", "method": {"name": "r²SCAN without spin–orbit coupling or phonons, as the bare bands' conductivity masses, averaged over each edge's carriers at 300 K", "program": "The DFT code and BoltzTraP2 26.3.1", "known_error": "In our tests against HSE06 with spin–orbit coupling, r²SCAN's mean masses were 8% off for the electrons of 12 semiconductors and 13% off for the holes of nine, which were mostly too light."}, "notes": ["A carrier's mass is the harmonic mean over directions.", "The distance to the next band is the least at one k-point, among the states within 0.1 eV of the edge.", "Coordinates of k are in the reciprocal axes of the conventional cell.", "The remaining notes are on the crystal's structure and ground state.", "r²SCAN puts Cu's and Ag's filled d levels too high, so such a compound's gap is typically 0.6 to 1.1 eV too narrow, and can close."], "structure": {"cell": {"a": 12.589, "b": 7.609, "c": 6.117}, "sites": [["Ag", "4a", 0.0731, 0.2195, 0], ["Zn", "4a", 0.1589, 0.4846, 0.4966], ["P", "4a", 0.0952, 0.7314, 0.9945], ["S", "4a", 0.0624, 0.2326, 0.4133], ["S", "4a", 0.113, 0.7482, 0.3295], ["S", "4a", 0.168, 0.9465, 0.8549], ["S", "4a", 0.1696, 0.5099, 0.881]], "relaxed_in": "r²SCAN", "starting_structure": "a measured one from the Crystallography Open Database"}, "values": {"electron_mass_mₑ": 1.2, "electron_masses_by_direction_mₑ": {"along b": 0.95, "along c": 1.4, "along a": 1.4}, "electron_density_of_states_mass_mₑ": 1.8, "effective_density_of_conduction_states_at_300_K_per_cm3": 6.2e+19, "conduction_bottom_at": "near k = (0, 0, 0.24)", "distance_to_the_next_conduction_band_eV": 0.05, "hole_mass_mₑ": 1.2, "hole_masses_by_direction_mₑ": {"along a": 1.1, "along b": 1.1, "along c": 1.7}, "hole_density_of_states_mass_mₑ": 1.2, "effective_density_of_valence_states_at_300_K_per_cm3": 3.4e+19, "valence_top_at": "Γ", "distance_to_the_next_valence_band_eV": 0.19}, "ground_state": {"method": "r²SCAN", "program": "dft", "energy_above_hull_meV_per_atom": 0, "magnetic_order": "none"}, "run_times": {"this_property": ["r²SCAN single point with band energies, 6 runs (28 atoms, 18 k-points): from 19 s (bands at 28 k-points) to 1.8 min (bands at 320 k-points) on 16 vCPUs (AMD EPYC), summing to 7.0 min.", "BoltzTraP2, band interpolation and Boltzmann transport (28 atoms, 12 bands, 476 irreducible k-points): 13 s on 4 vCPUs (AMD EPYC).", "Together these used 1.9 vCPU-hours."]}}